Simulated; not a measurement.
{"formula": "NpGeBr6", "space_group": "C2/m", "property": "one free layer's structure and bands, and the energy to peel it off the crystal", "method": {"name": "r²SCAN+rVV10, with HSE06 for the gap that is marked so", "program": "dft", "known_error": "Layers with moments or a Hubbard U are all but untested against measurement, and in our tests of r²SCAN+rVV10 on others its exfoliation energies lay within the wide scatter of measurements for three crystals and 35% under the one measurement for a fourth, the gaps of 11 monolayers were on average a fifth narrower than tunnelling spectra give on a substrate (which itself narrows them), and the ionisation energies of three dichalcogenides were within 0.15 eV of the usual values on a substrate, so that with the narrow gaps their affinities came out 0.4 to 0.6 eV too large, while wide-gap BN's ionisation energy was 1.5 eV too small. Those tests were all without HSE06."}, "notes": ["The gap is called direct or indirect in the zone of the layer's magnetic cell.", "Here k is in the reciprocal vectors of the layer's cell.", "The f electrons may fill other orbitals in each run in HSE06 or with spin–orbit coupling, which isn't checked, so those gaps are less sure.", "The layer's other figures leave out spin–orbit coupling.", "The free layer keeps the order of spins that it has within the crystal, and no other was tried.", "The shortest contact between the crystal's layers is Br–Br.", "The layer was relaxed with about 14 Å of vacuum between its images, keeping its symmetry, and wasn't tested for distortions or unstable vibrations. Its cell is converged to about 0.3% by its stress, with any steps made between relaxations in fixed cells.", "The space group and the ground state are the bulk crystal's, as are the sizes of the errors in the later notes, though their warnings about the method hold for the layer too.", "The remaining notes are on the crystal's structure and ground state.", "A partly filled 5f shell has several states in r²SCAN, and a calculation can end in one that is up to 0.1 eV per atom above the lowest, with another gap and another ranking of the magnetic orders.", "The ground state's moments on neptunium are the spins alone, without the orbital moments that spin–orbit coupling brings. The real moments on neptunium, and their order, may be quite different, or they may vanish.", "r²SCAN puts the filled 5f levels of neptunium too high and the empty ones too low, so the real gap may be much wider than r²SCAN's, as it was by 1.5 to 2 eV in our tests of three dioxides.", "r²SCAN+rVV10 can choose the wrong magnetic order, or give one to a crystal that really has none."], "caution": "Some of these results are doubtful; see the notes after them.", "structure": {"free_layer": {"layer_group_in_its_standard_setting": "p112/m", "cell": {"a": 6.865, "b": 13.396, "gamma": 102.05}, "columns": ["element", "x", "y", "height_Å", "moment_within_its_sphere_μB"], "atoms": [["Np", 0.0, 0.0, 0.0, 2.98], ["Np", 0.5, 0.5, 0.0, -2.98], ["Ge", 0.25, 0.75, 0.0, 0.0], ["Ge", 0.75, 0.25, 0.0, 0.0], ["Br", 0.1232, 0.8749, -1.892, -0.03], ["Br", 0.3768, 0.6251, -1.892, 0.03], ["Br", 0.6232, 0.3749, -1.892, 0.03], ["Br", 0.8768, 0.1251, -1.892, -0.03], ["Br", 0.1262, 0.3767, 0.0, 0.02], ["Br", 0.3738, 0.1233, 0.0, -0.02], ["Br", 0.6262, 0.8767, 0.0, -0.02], ["Br", 0.8738, 0.6233, 0.0, 0.02], ["Br", 0.1232, 0.8749, 1.892, -0.03], ["Br", 0.3768, 0.6251, 1.892, 0.03], ["Br", 0.6232, 0.3749, 1.892, 0.03], ["Br", 0.8768, 0.1251, 1.892, -0.03]], "relaxed_in": "r²SCAN+rVV10"}, "bulk_crystal": {"cell": {"a": 6.865, "b": 11.579, "c": 6.859, "beta": 107.25}, "sites": [["Np", "2a", 0, 0, 0], ["Ge", "2d", 0, 0.5, 0.5], ["Br", "4i", 0.2509, 0, 0.7538], ["Br", "8j", 0.2478, 0.163, 0.2511]], "relaxed_in": "r²SCAN+rVV10", "starting_structure": "a calculated one from the Alexandria database"}}, "values": {"exfoliation_energy_meV_per_Å2": 12.8, "exfoliation_energy_meV_per_atom": 72, "layer_band_gap_eV": 1.22, "layer_gap_is_direct": null, "layer_least_direct_gap_eV": 1.25, "layer_least_direct_gap_at": "k = (0.5, −0.5)", "layer_band_gap_hse06_eV": 2.06, "layer_band_gap_with_spin_orbit_eV": 1.18, "layer_ionisation_energy_eV": 6.77, "layer_electron_affinity_eV": 5.55, "layer_magnetic_order": "antiferromagnetic", "layer_thickness_between_outermost_nuclei_Å": 3.78, "layer_strain_when_freed_percent": 0.0, "layer_spacing_in_the_crystal_Å": 5.79, "shortest_contact_between_layers_Å": 3.9}, "ground_state": {"method": "r²SCAN+rVV10", "program": "dft", "energy_above_hull_meV_per_atom": 83, "magnetic_order": "antiferromagnetic"}, "notes_on_the_results": {"notes": ["The layer's gap comes out indirect, with its valence top at k = (0.5, −0.5) and its conduction bottom at k = (0.5, 0), but by under 0.1 eV, too little for the method to settle.", "In HSE06, by the DFT code, at the same positions and without spin–orbit coupling, the layer's gap is 2.06 eV. The crystal's gap in HSE06 is 1.96 eV.", "In the DFT code's r²SCAN+rVV10, the layer's gap is 1.18 eV with spin–orbit coupling and 1.22 eV without. The run with the coupling was started with the spins along the layer's normal.", "The cell given is the layer's magnetic one, with 2 times the area of its chemical cell.", "The layer keeps about the crystal's gap, which suggests that its f electrons fill the same orbitals. If they don't, the exfoliation energy may be far off."]}, "run_times": {"this_property": ["r²SCAN+rVV10 single point, 7 runs (16 atoms, spin-polarised): from 66 s (40 k-points) to 6.2 min (8 k-points, cell with vacuum) on 16 vCPUs, summing to 16 min.", "r²SCAN+rVV10 relaxation in a fixed cell, 4 runs (16 atoms, 8 k-points, spin-polarised, cell with vacuum): from 2.9 min to 5.0 min (both of those: 4 steps) on 16 vCPUs, summing to 15 min.", "r²SCAN+rVV10 single point with band energies, 5 runs (16 atoms, spin-polarised, cell with vacuum): from 2.3 min to 4.1 min (both of those: 8 k-points, bands at 47 k-points) on 16 vCPUs, summing to 16 min.", "HSE06 single point with band energies, 3 runs (16 atoms, spin-polarised): from 2.4 min (18 k-points, bands at 4 k-points) to 14 min (3 k-points, bands at 3 k-points, cell with vacuum) on 32 vCPUs (Intel Xeon), summing to 29 min.", "HSE06 single point with band energies (16 atoms, 18 k-points, bands at 4 k-points, spin-polarised): 11 min on 16 vCPUs (AMD EPYC).", "PBEsol+U single point, 4 runs (16 atoms, spin-polarised): from 19 s to 4.4 min (both of those: 9 k-points) on 4 vCPUs (Intel Xeon), summing to 7.0 min.", "PBEsol+U single point (16 atoms, 3 k-points, spin-polarised, cell with vacuum): 53 s on 16 vCPUs (Intel Xeon).", "PBEsol+U search for the lowest filling of the orbitals, 2 runs (16 atoms, spin-polarised, light settings): 7.4 min (3 k-points, cell with vacuum) and 8.1 min (9 k-points) on 4 vCPUs (Intel Xeon).", "r²SCAN+rVV10+SOC single point with band energies (16 atoms, 6 k-points, bands at 13 k-points, cell with vacuum): 4.9 min on 16 vCPUs (AMD EPYC).", "Together these used 34 vCPU-hours."]}}